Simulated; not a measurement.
{"formula": "NaMnNpBr6", "space_group": "P-31c", "property": "relaxed structure and formation energy", "method": {"name": "r²SCAN+U (U = 1.7 eV on Mn and 1 eV on Np)", "program": "dft", "known_error": "On 18 oxides and halides of Np and Pu in our tests, each left out of the fit of its elements' energies, it missed measured formation enthalpies by 0.04 eV per atom on average, but, partly against estimated enthalpies, it put some halides 0.05 to 0.27 too low."}, "notes": ["A learned potential took the relaxation's first steps, and DFT finished it. No distortion of lower symmetry was looked for, except any that an order of spins or orbitals brings, so the crystal may be unstable against one.", "The values with spin–orbit coupling rest on a further run, with no atom moved and the spins started along c. All the others leave it out.", "The hull is built from a list of measured and predicted phases of these elements, in the same method. Most of those were relaxed by a learned potential and then loosely by DFT, which in a few left the potential's cell as it was.", "The energies of the metals with a U, and of O₂, F₂ and Cl₂, each have a shift that is fitted to measured formation enthalpies.", "In our tests on halides, partly against estimated enthalpies, the method favoured trivalent Np too much, by up to 0.25 eV per atom, which bears on the energy above the hull.", "The formation energy is relative to bcc Na, Mn's fitted energy, Np's fitted energy and solid Br₂.", "Our list of phases has no other structure of this formula, so none was compared.", "The moments on neptunium are the spins alone, without the orbital moment, which opposes the spin and is usually as large or larger. The real moments on neptunium, and their order, may be quite different, or they may vanish.", "Neptunium has no stable isotope, so this crystal is radioactive.", "The formation energy isn't corrected for spin–orbit coupling.", "In our tests on five chlorides and bromides, the gap in r²SCAN with a U was up to 1.5 eV too narrow.", "With spin–orbit coupling a gap in r²SCAN+U is usually too narrow, so it needn't be nearer the real one than the gap without.", "r²SCAN+U can choose the wrong magnetic order, or give one to a crystal that really has none."], "caution": "Some of these results are doubtful; see the notes after them.", "values": {"formation_energy_eV_per_atom": -1.669, "energy_above_hull_meV_per_atom": 35, "band_gap_eV": 2.84, "gap_is_direct": false, "least_direct_gap_eV": 2.86, "density_g_per_cm3": 4.55, "volume_Å3_per_atom": 32.19, "magnetic_order": "antiferromagnetic", "kind_of_order_is_decided_in_this_method": false, "net_moment_μB_per_formula_unit": 0.0, "band_gap_with_spin_orbit_eV": 2.72, "dimensions_of_bonding": 3, "is_polar": false, "nearest_neighbours_Å": {"Mn–Br": 2.71, "Np–Br": 2.91, "Na–Br": 3.02}, "neighbours": {"Na": "6 Br at 3.02 Å [NaBr₆ octahedron]", "Mn": "6 Br at 2.71 Å [MnBr₆ octahedron]", "Np": "6 Br at 2.91 Å [NpBr₆ octahedron, angles 81 to 94°]", "Br": "1 Mn at 2.71 Å, 1 Np at 2.91 Å and 1 Na at 3.02 Å"}, "lowest_mixture_of_other_formulas": [{"formula": "NpBr3", "space_group": "P6_3/m", "share_of_atoms": 0.444, "formation_energy_eV_per_atom": -1.975, "structure_is_from": "the Materials Project"}, {"formula": "MnBr2", "space_group": "R-3m", "share_of_atoms": 0.278, "formation_energy_eV_per_atom": -1.272, "structure_is_from": "the Materials Project"}, {"formula": "Na6MnBr8", "space_group": "Fm-3m", "share_of_atoms": 0.278, "formation_energy_eV_per_atom": -1.701, "structure_is_by_analogy": true}], "energy_above_that_mixture_meV_per_atom": 35}, "structure": {"cell": {"a": 7.181, "c": 12.973}, "sites": [["Na", "2b", 0, 0, 0], ["Mn", "2c", "1/3", "2/3", 0.25], ["Np", "2d", "2/3", "1/3", 0.25], ["Br", "12i", 0.0221, 0.3606, 0.1296]], "relaxed_in": "r²SCAN+U (U = 1.7 eV on Mn and 1 eV on Np)", "before_relaxation": {"source": "a calculated one from the Alexandria database", "space_group": "P-31c", "cell": {"a": 7.17, "c": 13.313}, "sites": [["Na", "2b", 0, 0, 0], ["Mn", "2c", "1/3", "2/3", 0.25], ["Np", "2d", "2/3", "1/3", 0.25], ["Br", "12i", 0.0208, 0.3641, 0.1319]]}}, "notes_on_the_results": {"notes": ["Through its 6 Br, Na shares corners with 6 Mn and 6 Np. Through its 6 Br, Mn shares edges with 3 Np, and corners with 6 Na. Through its 6 Br, Np shares edges with 3 Mn, and corners with 6 Na.", "The magnetic order is undecided, since the lowest states are too close to rank with confidence.", "Occupations of the d and f shells' natural orbitals, out of 1 for each spin, with U = 1.7 eV on Mn and 1 eV on Np: Mn, majority 1.00 × 5 and minority 0.09 × 2, 0.02 × 3; Np, majority 1.00 × 4, 0.05, 0.02 × 2 and minority 0.04, 0.03 × 2, 0.01 × 3, 0.00. These 5f orbitals are found without spin–orbit coupling, which would mix them, so the real states are combinations of them.", "The electrons with a U may settle in several states, and this is the lowest that a search found in this cell.", "The band gap is indirect, from A to M. The least direct gap lies at Γ."]}, "run_times": {"relaxation_and_ground_state": ["The learned potential PET-OMat, first guess at the structure, which DFT may not use (18 atoms): 8 s on 4 vCPUs (Intel Xeon).", "r²SCAN+U single point, 9 runs (18 atoms, spin-polarised): from 31 s (32 k-points, light settings) to 79 s (32 k-points) on 4 vCPUs (Intel Xeon), summing to 6.9 min.", "r²SCAN+U single point, 11 runs (spin-polarised): from 12 s to 72 s (both of those: 36 atoms, 16 k-points, light settings) on 16 vCPUs, summing to 7.5 min.", "r²SCAN+U search for the lowest filling of the orbitals, 2 runs (18 atoms, 2×2×2 k-mesh, spin-polarised, light settings): 49 s to 7.0 min each on 4 vCPUs (Intel Xeon).", "r²SCAN+U relaxation (18 atoms, 32 k-points, spin-polarised, 7 steps): 2.1 min on 16 vCPUs (Intel Xeon).", "r²SCAN+U single point with band energies, 3 runs (18 atoms, spin-polarised): from 34 s (12 k-points, bands at 9 k-points) to 1.8 min (75 k-points, bands at 23 k-points) on 16 vCPUs, summing to 3.0 min.", "r²SCAN+U+SOC single point with band energies, 2 runs (18 atoms, 12 k-points): 3.4 min (bands at 9 k-points) and 15 min (with a search for the band edges over many further k-points) on 16 vCPUs (Intel Xeon).", "Together these used 9.3 vCPU-hours."]}}